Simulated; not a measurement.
{"formula": "RhIrPdPt", "space_group": "R3m", "property": "Mössbauer parameters", "of": {"nucleus": "193Ir"}, "method": {"name": "r²SCAN", "program": "dft", "known_error": "These runs use's own PAW data, which differ from the ground state's."}, "notes": ["Spin–orbit coupling is left out, which can move the gradients at and beside Ir and Pt. In our tests it moved some heavy elements' by next to nothing, and Bi's in Bi₂Se₃ by over half.", "The line was fitted to shifts from −2.26 to +0.26 mm/s, so one outside that range may be further off."], "structure": {"cell": {"a": 2.734, "c": 26.951}, "sites": [["Rh", "3a", 0, 0, 0], ["Ir", "3a", 0, 0, 0.4117], ["Pd", "3a", 0, 0, 0.1627], ["Pt", "3a", 0, 0, 0.5829]], "relaxed_in": "r²SCAN", "starting_structure": "a calculated one from the Alexandria database"}, "values": {"sites": {"Ir": {"isomer_shift_mm_per_s": 0.31, "quadrupole_splitting_mm_per_s": 1.07, "Vzz_1e21_V_per_m2": 6.91, "asymmetry": 0, "Vzz_axis": "along c"}}}, "ground_state": {"method": "r²SCAN", "program": "dft", "energy_above_hull_meV_per_atom": 60, "magnetic_order": "none"}, "notes_on_the_results": {"notes": ["The parameters are for atoms at rest. Velocities are for the γ ray of 73 keV. The splitting has the sign of eQVzz, for the ground level's tabulated quadrupole moment Q of +751 mb (Stone, IAEA, INDC(NDS)-0833, 2021).", "By Löwdin's projections in the DFT code, Ir's d orbitals hold 7.82 electrons, and dxy + dx²−y² − (dxz + dyz)/2 − dz² is +0.01, with z along the axis of Vzz. These counts move charge from anions to cations, so they compare only between sites with like neighbours, and to about 0.03 electron. A positive imbalance makes Vzz more positive, but uneven p orbitals, which aren't counted, often outweigh it.", "The isomer shift is against Ir metal, from the density at the nucleus by a straight line that is fitted to the measured shifts of 7 sites. So few sites make the known error itself unsure, and five of them are complex ions, which we calculated in salts of our own choice."]}, "run_times": {"this_property": ["r²SCAN single point with electric field gradients (4 atoms, 21,296 k-points): 4.4 min on 4 vCPUs (Intel Xeon).", "r²SCAN single point with electric field gradients on a coarser k-mesh as a check (4 atoms, 6,912 k-points): 1.8 min on 4 vCPUs (Intel Xeon).", "r²SCAN single point (4 atoms, 3,456 k-points): 27 s on 4 vCPUs (AMD EPYC).", "Together these used 27 vCPU-minutes."]}}